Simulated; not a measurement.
{"property": "hyperfine couplings of a paramagnetic defect, as ESR and ENDOR would see them", "host": "θ-Al₂O₃", "formula": "Al2O3", "defect": "Hf on a site of Al next to a vacancy of Al", "symbol": "Hf_Al–v_Al", "charge": 0, "spin_S": "1", "lies_on": "site 1 of Al's 2 kinds (4 O at a mean 1.77 Å in the crystal) and site 1 of Al's 2 kinds (4 O at a mean 1.77 Å in the crystal)", "method": "Every coupling is calculated by DFT, and not measured, in the plane-wave PAW program VASP 6.6.1 (a patched build), with the tensors as in Szász, Hornos, Marsman and Gali (Phys. Rev. B 88, 075202). Each is under its method's name: the screened hybrid HSE06; DD-PBE0, an unscreened hybrid with a share of 1/ε∞ = 0.332 of exact exchange (with ε∞ from r²SCAN in our DFT code); the meta-GGA r²SCAN; or the GGA PBEsol. With less exact exchange a trapped carrier tends to spread further. The cell has 190 sites, on r²SCAN's lattice from our DFT code, with the Γ point alone, a cutoff of 400 eV and the PAW files Al_GW, Hf_sv and O. The starting structure and the spin came from an earlier search over sites, shapes and spins, in r²SCAN and HSE06 in our DFT code. HSE06 relaxed it at that spin, aiming at forces under 0.05 eV/Å. Each method was then made self-consistent at that one structure and spin, from HSE06's orbitals. The contact term includes VASP's perturbative term for the core's polarisation at O, which VASP finds with a GGA's potential in every method. It leaves out the frozen core's polarisation at Al and Hf. No quadrupole coupling is given for Hf, as the field gradient there depends too much on the PAW file or on spin–orbit coupling. No zero-field splitting is given, since this method can't give one for spins on heavier atoms or on separate anions. The calculation is scalar-relativistic, with no spin–orbit coupling, and so has no g shift and no orbital term. It has no vibrations either. Nuclear spins, moments and abundances are from EasySpin's table, after Stone (IAEA INDC(NDS)-0658 and 0650).", "lab_check": "For nuclei other than transition-metal guests' own, the method passed its check against 73 measured couplings of 45 centres: HSE06's median error in a coupling's size was 7%, with 65 within 30%. DD-PBE0's was 7%, r²SCAN's 10% and PBEsol's 19%. HSE06's median error in 16 measured quadrupole couplings' sizes was 8%, and 58 of 71 centres had the point group of their source's model. Signs weren't checked, and many of the measured values were read from abstracts or from others' tables. Another 8 measured centres have no finished calculation.", "known_error": "In tests in HSE06 on a few centres, the largest coupling of the atom with the most spin changed by up to 7% in a cell twice as large (5 centres, in SiC, AlN, Si₃N₄ and HfO₂), by up to 3% with a higher cutoff and finer grids (9 centres), and by under 1% when relaxed further (10). In the first two of those tests, weaker couplings changed by up to 11% and 6%. All of those were at the Γ point. For five more centres in smaller cells of InGaZnO₄, In₂O₃ and ZnO, three of them at a mean-value point, the higher cutoff and finer grids changed none by over 4%. In narrower gaps the spin reaches further, and the errors are larger: for Se⁺ in Si, in PBEsol, 512 sites on a mesh changed the nearest Si's coupling by about 20%, and a weaker one by over a factor of two. Each PAW file was tested on a few small radicals or free ions, against all-electron X2C in PySCF in the same functional, with the coupling's operator by our own code. Each isotope below has VASP's error in a for the worst test with s-like spin, and for the worst with pure p or d spin, whose a comes from polarisation alone, where there was such a test. Those errors are percentages of the all-electron HSE06 value, and a positive one lies on the side away from zero. With p or d spin, much of r²SCAN's and PBEsol's difference from HSE06 in a is this error in the core's treatment, so b and the atoms' spins compare the functionals more fairly. The field gradients weren't tested in that way. Quadrupole couplings of B, Zn, Ga, Ge and In may be somewhat off. Searching 61 defects again, with three times the random moves, found a lower state at 7 of their 183 stable charges (4%).", "definitions": "Couplings are for H = S·A·I, with the state's whole spin S, and include the sign of the isotope's magnetic moment. The isotropic part a is the contact term. The axial part b is half of the dipolar principal value of largest size, so an axial tensor has a + 2b along its axis and a − b across it. At g = 2, 28.0 MHz splits a line by 1 mT. Vzz is the electric field gradient's principal value of largest size, and η is |Vxx − Vyy|/|Vzz|. In the methods other than HSE06, b and Vzz are from the principal values whose axes lie nearest to HSE06's. An atom's spin is the net spin, in electrons, of all the space that is nearer to it than to any other atom, so a vacancy's is shared among its neighbours. The parts by angular momentum are those within its PAW sphere, which misses much of a diffuse orbital and can take in some of a neighbour's. Places are in Å from the defect's middle. They and the axes are in the Cartesian frame of the primitive cell below. A small v is a vacancy.", "notes": ["Another state, with Sz = 0, was relaxed too, and in HSE06 lies 0.01 eV below this one, which is too close to tell which is the ground state. That one has opposed spins, and so is a mixture of spin states, whose own energies usually lie further apart.", "The quadrupole coupling of Al may be somewhat too small, through its PAW file."], "structure_in_HSE06": {"in_words": "One Hf lies between the sites, with 6 O at 1.83 to 2.28 Å. A 4-fold site of Al is empty, 1.56 Å from the Hf. A 4-fold site of Al is empty, 1.56 Å from the Hf. The two empty sites are 2.91 Å apart.", "atoms_as_element_x_y_z_spin": ["Hf -0.36 0.00 -0.13 0.00", "O 1.20 -2.92 0.43 0.84", "O 1.19 2.93 0.43 0.84", "O -0.27 -1.34 -1.71 0.00", "O -0.27 1.34 -1.71 0.00", "O 1.38 0.00 0.45 0.00", "O -1.20 -1.37 1.34 0.00", "O -1.20 1.37 1.35 0.00", "O -2.61 0.00 -0.47 0.00"]}, "spin_on_all_atoms_by_element": {"HSE06": {"Al": -0.03, "Hf": 0.0, "O": 2.03}, "DD-PBE0": {"Al": -0.03, "Hf": 0.0, "O": 2.03}, "r²SCAN": {"Al": -0.03, "Hf": 0.0, "O": 2.03}, "PBEsol": {"Al": -0.02, "Hf": 0.0, "O": 2.02}}, "isotopes": {"¹⁷⁷Hf": {"I": "7/2", "γ/2π_MHz/T": 1.728, "Q_barn": 3.37, "natural_abundance_percent": 18.6, "tests_on_radicals": {"with pure d spin": "none", "with s-like spin": {"all_electron_a_in_HSE06_MHz": 511, "VASP's_error_percent": {"HSE06": 10, "r²SCAN": 10, "PBEsol": 12}}, "VASP's_error_in_b_in_HSE06_percent": -7}}, "¹⁷O": {"I": "5/2", "γ/2π_MHz/T": -5.774, "Q_barn": -0.0256, "natural_abundance_percent": 0.038, "tests_on_radicals": {"with s-like spin": {"all_electron_a_in_HSE06_MHz": -275, "VASP's_error_percent": {"HSE06": 3, "r²SCAN": 15, "PBEsol": 6}}, "with pure p spin": {"all_electron_a_in_HSE06_MHz": -58.8, "VASP's_error_percent": {"HSE06": 5, "r²SCAN": 69, "PBEsol": 19}}, "VASP's_error_in_b_in_HSE06_percent": 2}}, "²⁷Al": {"I": "5/2", "γ/2π_MHz/T": 11.103, "Q_barn": 0.1466, "natural_abundance_percent": 100.0, "tests_on_radicals": {"with s-like spin": {"all_electron_a_in_HSE06_MHz": 640, "VASP's_error_percent": {"HSE06": -1, "r²SCAN": -5, "PBEsol": 0}}, "with pure p spin": {"all_electron_a_in_HSE06_MHz": -118, "VASP's_error_percent": {"HSE06": 4, "r²SCAN": 11, "PBEsol": -4}}, "VASP's_error_in_b_in_HSE06_percent": 0}}}, "about_the_shells": "No symmetry was imposed on the runs. The approximate point group has those of the crystal's operations that keep the nearby atoms within 0.07 Å (0.2 Å in a flexible network, if its bonds match), and the main spins and their couplings within 15%, in HSE06 or on a mesh if one was run. Spins and tensors are averaged over it, since the supercell and its k-point often have less symmetry than the defect. Where they split like nuclei by more than that, the group found is too low. A shell is the nuclei of one element that lie about as far from the defect's middle and whose principal values match within about 5% of the largest, by symmetry or by chance. Its values are their mean, and its place, neighbours and axis are those of one of them. Only the defect's own atoms, those with the most spin and the most strongly coupled are given, and none that lies nearly as close to the defect's image in the next cell. The values are for one frozen structure, whose spin can be gathered on fewer atoms than ESR finds. A real centre that hops or tunnels between like distortions shows their average, and one on another of the host's sites may differ.", "approximate_point_group": "Cs", "shells": [{"nucleus": "¹⁷⁷Hf", "count": 1, "role": "the defect's own", "place_Å": "-0.36 0.00 -0.13", "from_the_nearest_atom_with_the_most_spin_Å": 3.36, "neighbours": "6 O at 1.83 to 2.28 Å", "spin_on_each_atom": {"HSE06": 0.0, "DD-PBE0": 0.0, "r²SCAN": -0.001, "PBEsol": -0.002}, "isotropic_a_MHz": {"HSE06": -0.04, "DD-PBE0": 0.01, "r²SCAN": -0.05, "PBEsol": -1.08}, "axial_b_MHz": {"HSE06": 0.04, "DD-PBE0": 0.04, "r²SCAN": 0.03, "PBEsol": 0.1}, "principal_values_in_HSE06_MHz": [-0.09, -0.05, 0.04]}, {"nucleus": "¹⁷O", "count": 2, "role": "the one with the most spin in HSE06", "place_Å": "1.20 -2.92 0.43", "neighbours": "2 Al at 1.79 to 1.89 Å", "spin_on_each_atom": {"HSE06": 0.84, "DD-PBE0": 0.871, "r²SCAN": 0.777, "PBEsol": 0.646}, "spin_in_its_sphere_in_HSE06": {"s": 0.013, "p": 0.677}, "isotropic_a_MHz": {"HSE06": -26.3, "DD-PBE0": -29.4, "r²SCAN": -49.8, "PBEsol": -15.2}, "core's_part_of_a_in_HSE06_MHz": 53.4, "axial_b_MHz": {"HSE06": -63.8, "DD-PBE0": -65.8, "r²SCAN": -59.8, "PBEsol": -48.6}, "principal_values_in_HSE06_MHz": [-154, 37.7, 37.4], "axis_of_b_in_HSE06": "-0.25 0.01 0.97", "quadrupole_coupling_eQVzz/h_MHz": {"HSE06": -14.3, "DD-PBE0": -14.9, "r²SCAN": -13.1, "PBEsol": -10.2}, "η_in_HSE06": 0.4}, {"nucleus": "¹⁷O", "count": 2, "place_Å": "0.60 -2.92 2.85", "from_the_nearest_atom_with_the_most_spin_Å": 2.49, "neighbours": "3 Al at 1.77 to 1.89 Å", "spin_on_each_atom": {"HSE06": 0.095, "DD-PBE0": 0.079, "r²SCAN": 0.117, "PBEsol": 0.139}, "spin_in_its_sphere_in_HSE06": {"s": 0.004, "p": 0.085}, "isotropic_a_MHz": {"HSE06": -12.6, "DD-PBE0": -12.9, "r²SCAN": -14.9, "PBEsol": -9.1}, "core's_part_of_a_in_HSE06_MHz": 6.95, "axial_b_MHz": {"HSE06": -8.54, "DD-PBE0": -7.29, "r²SCAN": -10.2, "PBEsol": -11.4}, "principal_values_in_HSE06_MHz": [-29.7, -4.08, -4.06], "axis_of_b_in_HSE06": "-0.24 0.02 0.97", "quadrupole_coupling_eQVzz/h_MHz": {"HSE06": 1.91, "DD-PBE0": 2.23, "r²SCAN": 1.39, "PBEsol": 1.01}, "η_in_HSE06": 0.57}, {"nucleus": "²⁷Al", "count": 2, "place_Å": "0.14 4.33 0.07", "from_the_nearest_atom_with_the_most_spin_Å": 1.79, "neighbours": "4 O at 1.74 to 1.79 Å", "spin_on_each_atom": {"HSE06": -0.002, "DD-PBE0": -0.002, "r²SCAN": -0.004, "PBEsol": -0.001}, "spin_in_its_sphere_in_HSE06": {"s": -0.003, "p": -0.005, "d": 0.002}, "isotropic_a_MHz": {"HSE06": -13.7, "DD-PBE0": -14.2, "r²SCAN": -13.6, "PBEsol": -11.2}, "axial_b_MHz": {"HSE06": 0.58, "DD-PBE0": 0.56, "r²SCAN": 0.49, "PBEsol": 0.51}, "principal_values_in_HSE06_MHz": [-14.4, -14.0, -12.5], "axis_of_b_in_HSE06": "-0.63 0.77 -0.09", "quadrupole_coupling_eQVzz/h_MHz": {"HSE06": -7.01, "DD-PBE0": -7.15, "r²SCAN": -6.55, "PBEsol": -6.24}, "η_in_HSE06": 0.22}, {"nucleus": "²⁷Al", "count": 2, "place_Å": "3.06 -2.89 0.71", "from_the_nearest_atom_with_the_most_spin_Å": 1.89, "neighbours": "6 O at 1.86 to 2.02 Å", "spin_on_each_atom": {"HSE06": -0.005, "DD-PBE0": -0.005, "r²SCAN": -0.006, "PBEsol": -0.005}, "spin_in_its_sphere_in_HSE06": {"s": -0.003, "p": -0.004, "d": -0.001}, "isotropic_a_MHz": {"HSE06": -10.9, "DD-PBE0": -11.1, "r²SCAN": -11.0, "PBEsol": -10.1}, "axial_b_MHz": {"HSE06": 0.57, "DD-PBE0": 0.58, "r²SCAN": 0.47, "PBEsol": 0.42}, "principal_values_in_HSE06_MHz": [-11.5, -11.4, -9.74], "axis_of_b_in_HSE06": "0.98 0.00 0.20", "quadrupole_coupling_eQVzz/h_MHz": {"HSE06": 2.67, "DD-PBE0": 2.62, "r²SCAN": 2.68, "PBEsol": 3.09}, "η_in_HSE06": 0.64}, {"nucleus": "¹⁷O", "count": 2, "place_Å": "3.27 4.35 -0.46", "from_the_nearest_atom_with_the_most_spin_Å": 2.67, "neighbours": "3 Al at 1.76 to 1.88 Å", "spin_on_each_atom": {"HSE06": 0.021, "DD-PBE0": 0.017, "r²SCAN": 0.032, "PBEsol": 0.048}, "spin_in_its_sphere_in_HSE06": {"p": 0.019}, "isotropic_a_MHz": {"HSE06": -0.88, "DD-PBE0": -1.03, "r²SCAN": -1.61, "PBEsol": -0.59}, "core's_part_of_a_in_HSE06_MHz": 1.64, "axial_b_MHz": {"HSE06": -2.14, "DD-PBE0": -1.83, "r²SCAN": -2.94, "PBEsol": -4.0}, "principal_values_in_HSE06_MHz": [-5.16, 1.3, 1.24], "axis_of_b_in_HSE06": "0.88 0.44 -0.19", "quadrupole_coupling_eQVzz/h_MHz": {"HSE06": 2.76, "DD-PBE0": 2.81, "r²SCAN": 2.46, "PBEsol": 2.21}, "η_in_HSE06": 0.18}, {"nucleus": "²⁷Al", "count": 2, "place_Å": "1.52 -1.45 3.21", "from_the_nearest_atom_with_the_most_spin_Å": 3.17, "neighbours": "4 O at 1.75 to 1.79 Å", "spin_on_each_atom": {"HSE06": -0.001, "DD-PBE0": -0.001, "r²SCAN": -0.001, "PBEsol": -0.001}, "spin_in_its_sphere_in_HSE06": {"p": -0.001}, "isotropic_a_MHz": {"HSE06": -1.76, "DD-PBE0": -1.56, "r²SCAN": -2.24, "PBEsol": -2.39}, "axial_b_MHz": {"HSE06": 0.25, "DD-PBE0": 0.25, "r²SCAN": 0.24, "PBEsol": 0.22}, "principal_values_in_HSE06_MHz": [-2.15, -1.87, -1.26], "axis_of_b_in_HSE06": "0.15 0.59 0.79", "quadrupole_coupling_eQVzz/h_MHz": {"HSE06": 4.74, "DD-PBE0": 4.73, "r²SCAN": 4.57, "PBEsol": 4.68}, "η_in_HSE06": 0.65}, {"nucleus": "²⁷Al", "count": 2, "place_Å": "1.52 4.36 3.26", "from_the_nearest_atom_with_the_most_spin_Å": 3.19, "neighbours": "4 O at 1.75 to 1.79 Å", "spin_on_each_atom": {"HSE06": -0.001, "DD-PBE0": -0.001, "r²SCAN": -0.001, "PBEsol": 0.0}, "spin_in_its_sphere_in_HSE06": {"p": -0.001}, "isotropic_a_MHz": {"HSE06": -1.76, "DD-PBE0": -1.55, "r²SCAN": -2.23, "PBEsol": -2.27}, "axial_b_MHz": {"HSE06": 0.31, "DD-PBE0": 0.32, "r²SCAN": 0.3, "PBEsol": 0.27}, "principal_values_in_HSE06_MHz": [-2.14, -2.0, -1.14], "axis_of_b_in_HSE06": "0.12 0.58 0.81", "quadrupole_coupling_eQVzz/h_MHz": {"HSE06": 5.55, "DD-PBE0": 5.58, "r²SCAN": 5.3, "PBEsol": 5.4}, "η_in_HSE06": 0.79}], "agreement_between_methods": {"about": "Each is against HSE06. The overlap is 1 − Σ|s − s′|/Σ(|s| + |s′|) over all atoms, and is 1 where their spins are the same. The counts and the mean are over the shells above that have a principal value of 5 MHz or more in HSE06, and the mean is of the changes' sizes, in the principal value whose axis lies nearest to that of HSE06's largest.", "DD-PBE0": {"overlap_of_the_atoms'_spins": 0.97, "shells_with_the_same_sign_of_a": "5 of 5", "same_strongest_shell": true, "mean_change_in_the_largest_principal_value_percent": 5}, "r²SCAN": {"overlap_of_the_atoms'_spins": 0.94, "shells_with_the_same_sign_of_a": "5 of 5", "same_strongest_shell": true, "mean_change_in_the_largest_principal_value_percent": 15}, "PBEsol": {"overlap_of_the_atoms'_spins": 0.81, "shells_with_the_same_sign_of_a": "5 of 5", "same_strongest_shell": true, "mean_change_in_the_largest_principal_value_percent": 25}}, "host_crystal": {"space_group": "C2/m", "primitive_cell_Å": ["0.0000 2.9100 0.0000", "-1.3533 0.0000 5.4554", "5.9045 -1.4550 -0.0128"], "supercell_matrix": [[4, -1, 0], [1, -1, -2], [3, 2, 1]], "nearest_image_Å": 12.9}, "run_times": ["a rough start in PBEsol or PBEsol+U, an HSE06 relaxation, and the couplings in HSE06 and then in the three other methods, in VASP (189 atoms): 6,968 s on 16 vCPUs (AMD EPYC).", "a rough start in PBEsol or PBEsol+U and an HSE06 relaxation of the other state, in VASP (189 atoms): 3,412 s on 16 vCPUs (AMD EPYC)."]}